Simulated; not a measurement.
{"formula": "Sr6Fe5O15", "space_group": "P1", "property": "surface energy and band edges", "of": {"face": "(1 0 0)", "terminations": ["O, with Sr at 0.16 Å, Fe at 0.48 Å, O at 0.87 Å and O at 1.14 Å beneath it as cut", "O, with O at 0.22 Å and Fe at 0.55 Å beneath it as cut"]}, "method": {"name": "r²SCAN+U (U = 2.5 eV on Fe) on a slab", "program": "dft"}, "notes": ["The slab's two sides differ, so its energy and stress are their means, and any pair of numbers is in the order of the terminations.", "With a U, the d or f electrons at a face may have several states, and no other was sought.", "The slab is bare and stoichiometric. A learned potential (PET-OMat) chose its cut.", "The remaining notes are on the crystal's structure and ground state.", "In our tests on oxides, the gap in r²SCAN with a U missed measured ones by 0.5 eV on average, and was about as often too wide as too narrow.", "r²SCAN+U can choose the wrong magnetic order, or give one to a crystal that really has none.", "With a U, an order of the d orbitals can distort a crystal far more than it really does."], "caution": "Some of these results are doubtful; see the notes after them.", "values": {"mean_surface_energy_J_per_m2": null, "ionisation_energy_eV": null, "electron_affinity_eV": null}, "structure": {"cell": {"a": 7.008, "b": 7.026, "c": 7.058, "alpha": 87.22, "beta": 86.62, "gamma": 87.08}, "sites": [["Sr", "1a", 0, 0, 0], ["Sr", "1a", 0.1242, 0.5338, 0.8096], ["Sr", "1a", 0.2847, 0.3547, 0.3556], ["Sr", "1a", 0.4597, 0.8497, 0.1742], ["Sr", "1a", 0.6401, 0.7094, 0.6351], ["Sr", "1a", 0.8247, 0.1796, 0.4984], ["Fe", "1a", 0.0437, 0.7521, 0.4067], ["Fe", "1a", 0.2386, 0.9519, 0.5923], ["Fe", "1a", 0.4385, 0.1537, 0.7956], ["Fe", "1a", 0.6428, 0.361, 0.9936], ["Fe", "1a", 0.8445, 0.5603, 0.1982], ["O", "1a", 0.1006, 0.6398, 0.1453], ["O", "1a", 0.1438, 0.0167, 0.3359], ["O", "1a", 0.183, 0.203, 0.7189], ["O", "1a", 0.3071, 0.6959, 0.4956], ["O", "1a", 0.3599, 0.8974, 0.8477], ["O", "1a", 0.3915, 0.2174, 0.0446], ["O", "1a", 0.4941, 0.0746, 0.5397], ["O", "1a", 0.4961, 0.4011, 0.7439], ["O", "1a", 0.5924, 0.4904, 0.2489], ["O", "1a", 0.6911, 0.1109, 0.8583], ["O", "1a", 0.7659, 0.6006, 0.9295], ["O", "1a", 0.789, 0.8125, 0.2848], ["O", "1a", 0.8932, 0.3068, 0.1333], ["O", "1a", 0.9439, 0.5016, 0.4873], ["O", "1a", 0.9796, 0.8632, 0.6603]], "relaxed_in": "r²SCAN+U (U = 2.5 eV on Fe)", "starting_structure": "a guess, made by putting other elements into another crystal's structure, and relaxing or resizing it with learned potentials", "slab": {"atoms": 78, "thickness_A": 21.0, "surface_cell": {"a": 7.03, "b": 7.06, "gamma": 92.8}}}, "ground_state": {"method": "r²SCAN+U", "program": "dft", "energy_above_hull_meV_per_atom": 94, "magnetic_order": "ferrimagnetic", "kind_of_order_is_decided_in_this_method": false}, "notes_on_the_results": {"notes": ["Those differ slightly, which adds to the error of any difference between the runs, and can by itself fail a check.", "As cut, the slab has an electric field inside, from a polar cut or from charge that passes between its sides, and it wasn't relaxed. Another termination of this face needn't have one. Such a field tilts a slab's levels, and makes its energy depend on its thickness. So its figures are unreliable, and none is given as a value.", "The cut breaks 20.2 Sr–O (2.46 to 3.14 Å) and 6.1 Fe–O (1.91 to 2.05 Å) bonds per nm², besides 2.0 Sr–O (3.23 Å) contacts, for the two new faces together.", "The remaining notes are on the crystal's structure and ground state.", "The crystal's relaxation began in space group R32 with 26 atoms in the primitive cell, and didn't keep that symmetry.", "The magnetic order is undecided, since the states that were compared may fill their orbitals differently."], "on_the_method": {"known_error": "None applies, since it gives no value."}}, "run_times": {"this_property": ["The learned potential PET-OMat, first guess at the structure, which DFT may not use (26 atoms): 11 s on 4 vCPUs (Intel Xeon).", "The learned potential PET-OMat, screening and relaxations of candidate slabs, 6 runs: from 85 s (at most 96 atoms, 1 face) to 6.7 min (at most 96 atoms, 12 faces) on 16 vCPUs (AMD EPYC), summing to 17 min.", "r²SCAN+U single point, 22 runs (spin-polarised): from 32 s (26 atoms, 80 k-points) to 37 min (104 atoms, 48 k-points, cell with vacuum) on 16 vCPUs, summing to 2.6 h.", "r²SCAN+U single point, with its SCF unconverged, 3 runs (78 atoms, 64 k-points, spin-polarised, cell with vacuum): 71 min to 2.1 h each on 32 vCPUs, summing to 5.0 h.", "r²SCAN+U single point, with its SCF unconverged, 4 runs (78 atoms, 16 k-points, spin-polarised, cell with vacuum): 65 to 92 min each on 16 vCPUs, summing to 4.9 h.", "r²SCAN+U single point, out of memory, 5 runs (78 atoms, spin-polarised, cell with vacuum): from 3 s (16 k-points) to 31 s (64 k-points) on 32 vCPUs, summing to 79 s.", "r²SCAN+U single point, 4 runs (78 atoms, spin-polarised, cell with vacuum): from 66 min (64 k-points) to 4.1 h (16 k-points) on 32 vCPUs (Intel Xeon), summing to 9.5 h.", "r²SCAN+U single point (78 atoms, 16 k-points, spin-polarised, cell with vacuum): 47 min on 16 vCPUs (AMD EPYC).", "r²SCAN+U relaxation in a fixed cell, 5 runs (spin-polarised): from 77 s (26 atoms, 80 k-points, 7 steps) to 23 min (78 atoms, 36 k-points, cell with vacuum, 14 steps) on 16 vCPUs, summing to 47 min.", "r²SCAN+U single point with band energies, 3 runs (spin-polarised): from 18 s (26 atoms, 3×3×3 k-mesh, bands at 1 k-point) to 13 min (78 atoms, 64 k-points, bands at 20 k-points, cell with vacuum) on 16 vCPUs (AMD EPYC), summing to 14 min.", "HSE06 single point with band energies (26 atoms, 3×3×3 k-mesh, bands at 4 k-points, spin-polarised): 2.1 min on 16 vCPUs (AMD EPYC).", "HSE06 single point, with its SCF unconverged (52 atoms, 9 k-points, spin-polarised, cell with vacuum): 6.1 min on 16 vCPUs (AMD EPYC).", "HSE06 single point (52 atoms, 9 k-points, spin-polarised, cell with vacuum): 5.1 h on 16 vCPUs (Intel Xeon).", "Together these used 699 vCPU-hours.", "These runs were for 9 cuts of its faces together."]}}